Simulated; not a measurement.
{"material": "K(110) on ZrC(110) (rock salt structure)", "family": "metal films on conducting carbides and nitrides", "design": {"metal": "K(110)", "substrate": "ZrC(110)"}, "interface": "K(110) on ZrC(110) (rock salt structure)", "metal_structure": "bcc", "model": "A clean film on a clean face, at 0 K. It is strained to a common cell with at least six of its atoms to a layer, and never to a smaller one or a multiple of that, even where the two lattices match, so it usually meets the face at many different sites. The work of adhesion is the work to part them, or twice the metal's surface energy if that is less. The contact angle follows from it by the Young–Dupré equation.", "method": "r²SCAN+rVV10 with PAW at 450 eV, in the DFT code. The learned potential PET-MAD searched for the face's reconstruction and the film's placing, and DFT relaxed the lowest that it found, with the ceramic's lower half held and the film's outer layers rigid. There is no dipole correction. The ceramic's surface energy is that of the lowest reconstruction that PET-MAD found in short searches of the face's smallest cell and of larger ones, by r²SCAN+rVV10, with its own PAW datasets and a smooth cutoff centred on 390 eV. It was relaxed on the slab's top, and the underside's share was taken off, so that the value is for a slab with it on both faces. A longer search might lower it. Each material's crystal, the ceramic's surface energy, the metal's and an insulator's band edges were calculated once beforehand, and aren't among this design's timed runs. The crystals and edges are from the DFT code, and a surface energy whose method isn't given above is from the DFT code.", "check_against_measurements": {"summary": "The work of adhesion was compared with published wetting, mostly read at second hand (Samsonov 1980, Xiao 1996, Nicholas 1998, Frage 2002, and others). Nearly all is of liquid drops, whose works were divided by 0.78, the median ratio of the liquids' measured tensions to the calculated surface energies. Only six pairs on these crystals were scored, too few for a verdict. Changes between Ag, Cu, Co and Ni on TiN were 0.89 J/m² off, against 1.68 for predicting none. The one change of substrate was 2.7 J/m² off, against a single doubtful angle for Co on ZrN, so the least change is supported only for a change of metal. On TiN and TiC, Ag, Cu, Co and Sn came out 0.5 to 1.2 J/m² too high. Pairs that reacted in the laboratory or were disputed were left out, though some are allowed here, such as Co on TiC. The angle was not scored, and the height is unchecked. Those six are all on the rock salt structure. Two that were found later, Cu on Mo₂C and Ag on Ti₂SnC, were missed by 0.1 and 0.2 J/m². The second was calculated to wet fully, so its value is just twice silver's surface energy. The other structures are unchecked, as are films of Sb, Bi and compounds.", "properties": {"work of adhesion": {"bar": "missed, with an error in a change of 1.30 J/m² where at most 0.45 was allowed, on 4 independent changes where 8 were needed", "least_change_taken_as_resolved": "1.5 J/m²"}}}, "caution": "Some of these results are doubtful; see the notes after them.", "work_of_adhesion_J_per_m2": null, "work_to_part_J_per_m2": null, "work_to_part_before_sides_relax_J_per_m2": null, "work_to_part_by_PET_MAD_J_per_m2": null, "given_back_as_sides_relax_J_per_m2": null, "contact_angle_degrees": null, "metal_surface_energy_J_per_m2": 0.13, "ceramic_surface_energy_mean_of_both_faces_J_per_m2": 3.29, "first_layer_above_highest_ceramic_atom_angstrom": 2.43, "first_layer_to_nearest_ceramic_atom": {"K–Zr": {"least_angstrom": 3.71, "mean_angstrom": 3.76, "film_atoms": 7, "film_atoms_near_the_least": 7, "near_means_within_angstrom": 0.35}, "K–C": {"least_angstrom": 2.8, "mean_angstrom": 2.85, "film_atoms": 7, "film_atoms_near_the_least": 7, "near_means_within_angstrom": 0.35}}, "in_the_top_angstrom_of_a_cell_of_the_bare_face": "1 C and 1 Zr, for the reconstruction under the film", "area_angstrom2": 140.8, "film_principal_strains": [0.0381, -0.0253], "angle_as_laid_between_film_shortest_in_plane_bond_and_face_shortest_repeat_degrees": 17.4, "k_mesh": [5, 1, 1], "structure_relaxed_by_PET_MAD": {"cell_angstrom": [[0.0, 4.703, 0.0], [-29.93, 0.0, 0.0], [0.0, 0.0, 31.512]], "elements": ["Zr", "Zr", "Zr", "Zr", "Zr", "Zr", "Zr", "Zr", "Zr", "C", "C", "C", "C", "C", "C", "C", "C", "C", "Zr", "Zr", "Zr", "Zr", "Zr", "Zr", "Zr", "Zr", "Zr", "C", "C", "C", "C", "C", "C", "C", "C", "C", "Zr", "Zr", "Zr", "Zr", "Zr", "Zr", "Zr", "Zr", "Zr", "C", "C", "C", "C", "C", "C", "C", "C", "C", "Zr", "Zr", "Zr", "Zr", "Zr", "Zr", "Zr", "Zr", "Zr", "C", "C", "C", "C", "C", "C", "C", "C", "C", "Zr", "Zr", "Zr", "Zr", "Zr", "Zr", "Zr", "Zr", "Zr", "C", "C", "C", "C", "C", "C", "C", "C", "C", "K", "K", "K", "K", "K", "K", "K", "K", "K", "K", "K", "K", "K", "K", "K", "K", "K", "K", "K", "K", "K", "K", "K", "K", "K", "K", "K", "K"], "positions_angstrom": [[-24.939, 2.353, 5.546], [-21.613, 2.353, 5.546], [-18.288, 2.353, 5.546], [-14.962, 2.353, 5.546], [-11.637, 2.353, 5.546], [-8.311, 2.353, 5.546], [-4.986, 2.353, 5.546], [-1.66, 2.353, 5.546], [-28.264, 2.353, 5.546], [-24.942, 4.703, 5.5], [-21.617, 4.703, 5.5], [-18.291, 4.703, 5.5], [-14.966, 4.703, 5.5], [-11.64, 4.703, 5.5], [-8.315, 4.703, 5.5], [-4.989, 4.703, 5.5], [-1.664, 4.703, 5.5], [-28.268, 4.703, 5.5], [-26.603, 0.001, 7.051], [-23.278, 0.001, 7.051], [-19.952, 0.001, 7.051], [-16.626, 0.001, 7.051], [-13.301, 0.001, 7.051], [-9.976, 0.001, 7.051], [-6.65, 0.001, 7.051], [-3.324, 0.001, 7.051], [-29.929, 0.001, 7.051], [-26.603, 2.353, 7.003], [-23.277, 2.353, 7.003], [-19.952, 2.353, 7.003], [-16.626, 2.353, 7.003], [-13.301, 2.353, 7.003], [-9.975, 2.353, 7.003], [-6.65, 2.353, 7.003], [-3.324, 2.353, 7.003], [-29.928, 2.353, 7.003], [-24.941, 2.352, 8.739], [-21.616, 2.352, 8.739], [-18.29, 2.352, 8.739], [-14.965, 2.352, 8.739], [-11.639, 2.352, 8.739], [-8.314, 2.352, 8.739], [-4.988, 2.352, 8.739], [-1.663, 2.352, 8.739], [-28.267, 2.352, 8.739], [-24.941, 0.0, 8.739], [-21.616, 0.0, 8.739], [-18.29, 0.0, 8.739], [-14.965, 0.0, 8.739], [-11.639, 0.0, 8.739], [-8.314, 0.0, 8.739], [-4.988, 0.0, 8.739], [-1.663, 0.0, 8.739], [-28.267, 0.0, 8.739], [-26.602, -0.0, 10.462], [-23.279, -0.002, 10.453], [-19.957, -0.002, 10.465], [-16.631, -0.002, 10.483], [-13.305, -0.002, 10.466], [-9.982, -0.002, 10.453], [-6.659, -0.003, 10.462], [-3.332, -0.004, 10.479], [-29.93, -0.001, 10.479], [-26.595, 2.35, 10.466], [-23.279, 2.349, 10.454], [-19.962, 2.348, 10.47], [-16.628, 2.348, 10.48], [-13.295, 2.349, 10.47], [-9.98, 2.348, 10.453], [-6.663, 2.348, 10.466], [-3.332, 2.347, 10.476], [-29.925, 2.349, 10.475], [-24.933, 2.349, 11.91], [-21.63, 2.345, 11.913], [-18.3, 2.348, 11.931], [-14.96, 2.347, 11.933], [-11.632, 2.347, 11.913], [-8.329, 2.345, 11.906], [-5.004, 2.347, 11.928], [-1.665, 2.347, 11.929], [-28.256, 2.349, 11.93], [-24.916, 0.001, 12.014], [-21.627, 0.0, 12.021], [-18.302, -0.007, 12.086], [-14.944, -0.001, 12.087], [-11.616, -0.002, 12.025], [-8.33, -0.005, 12.014], [-5.009, -0.005, 12.079], [-1.658, -0.004, 12.082], [-28.236, -0.001, 12.081], [-50.262, 9.41, 14.5], [-46.557, 4.704, 14.513], [-42.854, 4.703, 14.501], [-37.041, 9.39, 14.5], [-33.357, 4.692, 14.502], [-29.832, 4.707, 14.503], [-56.09, 4.739, 14.501], [-53.033, 4.899, 18.486], [-48.785, 6.916, 18.413], [-44.318, 7.189, 18.424], [-40.064, 4.558, 18.45], [-35.906, 6.792, 18.376], [-31.556, 6.934, 18.49], [-27.279, 2.735, 18.421], [-50.779, 8.138, 22.263], [-46.504, 4.779, 22.263], [-42.228, 6.122, 22.263], [-37.952, 7.466, 22.263], [-33.677, 4.107, 22.263], [-29.401, 5.451, 22.263], [-55.055, 6.794, 22.263], [-52.917, 5.115, 26.012], [-48.642, 6.458, 26.012], [-44.366, 7.802, 26.012], [-40.09, 4.443, 26.012], [-35.815, 5.786, 26.012], [-31.539, 7.13, 26.012], [-27.263, 3.771, 26.012]]}, "structure_relaxed_by_DFT": {"cell_angstrom": [[0.0, 4.703, 0.0], [-29.93, 0.0, 0.0], [0.0, 0.0, 31.512]], "elements": ["Zr", "Zr", "Zr", "Zr", "Zr", "Zr", "Zr", "Zr", "Zr", "C", "C", "C", "C", "C", "C", "C", "C", "C", "Zr", "Zr", "Zr", "Zr", "Zr", "Zr", "Zr", "Zr", "Zr", "C", "C", "C", "C", "C", "C", "C", "C", "C", "Zr", "Zr", "Zr", "Zr", "Zr", "Zr", "Zr", "Zr", "Zr", "C", "C", "C", "C", "C", "C", "C", "C", "C", "Zr", "Zr", "Zr", "Zr", "Zr", "Zr", "Zr", "Zr", "Zr", "C", "C", "C", "C", "C", "C", "C", "C", "C", "Zr", "Zr", "Zr", "Zr", "Zr", "Zr", "Zr", "Zr", "Zr", "C", "C", "C", "C", "C", "C", "C", "C", "C", "K", "K", "K", "K", "K", "K", "K", "K", "K", "K", "K", "K", "K", "K", "K", "K", "K", "K", "K", "K", "K", "K", "K", "K", "K", "K", "K", "K"], "positions_angstrom": [[-24.939, 2.353, 5.546], [-21.613, 2.353, 5.546], [-18.288, 2.353, 5.546], [-14.962, 2.353, 5.546], [-11.637, 2.353, 5.546], [-8.311, 2.353, 5.546], [-4.986, 2.353, 5.546], [-1.66, 2.353, 5.546], [-28.264, 2.353, 5.546], [-24.942, 4.703, 5.5], [-21.617, 4.703, 5.5], [-18.291, 4.703, 5.5], [-14.966, 4.703, 5.5], [-11.64, 4.703, 5.5], [-8.315, 4.703, 5.5], [-4.989, 4.703, 5.5], [-1.664, 4.703, 5.5], [-28.268, 4.703, 5.5], [-26.603, 0.001, 7.051], [-23.278, 0.001, 7.051], [-19.952, 0.001, 7.051], [-16.626, 0.001, 7.051], [-13.301, 0.001, 7.051], [-9.976, 0.001, 7.051], [-6.65, 0.001, 7.051], [-3.324, 0.001, 7.051], [-29.929, 0.001, 7.051], [-26.603, 2.353, 7.003], [-23.277, 2.353, 7.003], [-19.952, 2.353, 7.003], [-16.626, 2.353, 7.003], [-13.301, 2.353, 7.003], [-9.975, 2.353, 7.003], [-6.65, 2.353, 7.003], [-3.324, 2.353, 7.003], [-29.928, 2.353, 7.003], [-24.941, 2.352, 8.739], [-21.616, 2.352, 8.739], [-18.29, 2.352, 8.739], [-14.965, 2.352, 8.739], [-11.639, 2.352, 8.739], [-8.314, 2.352, 8.739], [-4.988, 2.352, 8.739], [-1.663, 2.352, 8.739], [-28.267, 2.352, 8.739], [-24.941, 0.0, 8.739], [-21.616, 0.0, 8.739], [-18.29, 0.0, 8.739], [-14.965, 0.0, 8.739], [-11.639, 0.0, 8.739], [-8.314, 0.0, 8.739], [-4.988, 0.0, 8.739], [-1.663, 0.0, 8.739], [-28.267, 0.0, 8.739], [-26.599, 0.002, 10.417], [-23.275, 0.001, 10.408], [-19.951, 0.0, 10.418], [-16.625, 0.001, 10.434], [-13.299, 0.001, 10.419], [-9.976, 0.001, 10.408], [-6.652, -0.0, 10.417], [-3.326, 0.0, 10.429], [-29.925, 0.001, 10.43], [-26.599, 2.353, 10.453], [-23.275, 2.353, 10.45], [-19.951, 2.352, 10.455], [-16.626, 2.352, 10.472], [-13.3, 2.353, 10.456], [-9.976, 2.352, 10.449], [-6.653, 2.352, 10.453], [-3.328, 2.352, 10.467], [-29.924, 2.353, 10.467], [-24.928, 2.354, 11.903], [-21.621, 2.351, 11.906], [-18.298, 2.352, 11.929], [-14.951, 2.352, 11.929], [-11.627, 2.353, 11.905], [-8.321, 2.351, 11.904], [-5.002, 2.35, 11.926], [-1.66, 2.352, 11.923], [-28.248, 2.353, 11.926], [-24.931, 0.003, 11.995], [-21.618, 0.002, 11.998], [-18.301, -0.002, 12.06], [-14.95, 0.004, 12.06], [-11.632, 0.003, 11.997], [-8.323, -0.001, 11.997], [-5.009, -0.001, 12.053], [-1.661, 0.0, 12.06], [-28.244, 0.005, 12.053], [-50.241, 9.392, 14.493], [-46.554, 4.705, 14.479], [-42.865, 4.717, 14.49], [-36.999, 9.392, 14.499], [-33.348, 4.69, 14.472], [-29.835, 4.709, 14.47], [-56.117, 4.724, 14.499], [-53.016, 4.933, 18.347], [-48.736, 6.883, 18.422], [-44.354, 7.243, 18.418], [-40.082, 4.543, 18.347], [-35.86, 6.734, 18.399], [-31.573, 6.948, 18.417], [-27.306, 2.806, 18.42], [-50.78, 8.134, 22.224], [-46.505, 4.774, 22.224], [-42.229, 6.118, 22.224], [-37.954, 7.462, 22.224], [-33.678, 4.102, 22.224], [-29.402, 5.446, 22.224], [-55.056, 6.79, 22.224], [-52.918, 5.11, 25.972], [-48.643, 6.454, 25.972], [-44.367, 7.798, 25.972], [-40.091, 4.438, 25.972], [-35.816, 5.782, 25.972], [-31.54, 7.126, 25.972], [-27.264, 3.766, 25.972]]}, "notes_on_the_results": {"warnings": ["The first layer's atoms have moved sideways against one another by 1.5 Å in rms, so that layer has turned or rearranged under the rest of the film, and the results are for that structure.", "The film wasn't laid on the reconstruction whose surface energy is given, but on a costlier one. On the lower one its height, its structure and any barrier could differ a good deal."], "why_null": "Values of work_of_adhesion_J_per_m2, work_to_part_J_per_m2, work_to_part_before_sides_relax_J_per_m2, work_to_part_by_PET_MAD_J_per_m2, given_back_as_sides_relax_J_per_m2 and contact_angle_degrees that aren't known to be sound are left out."}, "run_times": ["search of a film's placings with PET-MAD (118 atoms): 101 s on 16 vCPUs (AMD EPYC).", "r²SCAN+rVV10 relaxation of a slab, 5 runs (28 to 118 atoms): 32 to 342 s each on 16 vCPUs (AMD EPYC)."]}